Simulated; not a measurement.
{"formula": "Li4Sc3USe8", "space_group": "R-3m", "property": "Bader charges", "method": {"name": "r²SCAN, with Bader's analysis of the density", "program": "our DFT code", "known_error": "In our tests on over 100 crystals, our DFT code's and VASP's mean charges of an element differed by 0.01 e in the median, and by about 0.3 e at most, in perchlorates, where our DFT code's match a calculation with all the electrons."}, "notes": ["A Bader charge is not an oxidation state: in a salt it's usually smaller, and in an alloy it also counts how the atoms share the space.", "Our own script averages the atoms' charges, and gives any maximum of the density on a bond between two like atoms of a non-metal or metalloid to those atoms.", "Electrons between the atoms, as in an electride, count as an atom's unless the density has a maximum there.", "The values leave out spin–orbit coupling.", "The remaining notes are on the crystal's structure and ground state.", "A partly filled 5f shell has several states in r²SCAN, and a calculation can end in one that is up to 0.1 eV per atom above the lowest, with another gap and another ranking of the magnetic orders.", "The ground state's moments on uranium are the spins alone, without the orbital moments that spin–orbit coupling brings. The real moments on uranium, and their order, may be quite different, or they may vanish.", "r²SCAN puts the filled 5f levels of uranium too high and the empty ones too low, which can close a gap, and then makes its magnetic order unreliable.", "r²SCAN can give a metal moments that are too large, or that the real one lacks, and can choose the wrong order."], "caution": "The crystal's structure or ground state is in some doubt; see the notes after the results.", "values": {"mean_charges_e": {"Li": 0.91, "Sc": 1.79, "U": 1.86, "Se": -1.36}, "mean_basin_volumes_Å3": {"Li": 4.0, "Sc": 11.0, "U": 20.9, "Se": 34.5}}, "structure": {"cell": {"a": 7.87, "c": 19.321}, "sites": [["Li", "3a", 0, 0, 0], ["Li", "9e", 0.5, 0, 0], ["Sc", "9d", 0.5, 0, 0.5], ["U", "3b", 0, 0, 0.5], ["Se", "6c", 0, 0, 0.2462], ["Se", "18h", 0.1593, 0.8407, 0.0841]], "relaxed_in": "r²SCAN", "starting_structure": "a calculated one from the Alexandria database"}, "ground_state": {"method": "r²SCAN", "program": "our DFT code", "energy_above_hull_meV_per_atom": 23, "magnetic_order": "ferromagnetic", "kind_of_order_is_decided_in_this_method": false}, "notes_on_the_results": {"notes": ["The remaining notes are on the crystal's structure and ground state.", "The magnetic order is undecided, since the lowest states are too close to rank with confidence.", "The ground state's bands, in r²SCAN, touch or overlap only slightly, and that functional can close a real gap."]}, "run_times": {"this_property": ["Our DFT code, r²SCAN single point with Bader charges (16 atoms, 784 k-points, spin-polarised): 1.7 min on 16 vCPUs (Intel Xeon)."]}}